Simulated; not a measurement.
{"material": "amorphous Ta₂Zr₂O₉ on Ge", "family": "amorphous insulators on silicon, germanium and other cubic channels", "design": {"channel": "Ge", "host": "Ta", "guest": "Zr", "share": 0.5, "nitrogen": 0}, "what": "one periodic stack of amorphous Ta₂Zr₂O₉ and Ge(001), with two interfaces", "formula": "Ta18Zr18Ge88O97", "method": "A stack is periodic, with two abrupt interfaces on Ge(001), and has no native oxide, interlayer, hydrogen or fixed charge. The insulator has just enough extra anions to take the electrons of the faces' cut bonds. The insulator was melted and quenched between the faces by the learned potential PET-MAD, with every mass set to 25 u, under restraints that keep the channel whole, its back bonds free of anions, the anions apart and the film unpolarised. Then r²SCAN relaxed it for up to about eight steps at one k-point, with the channel's inner planes held, and lined up the two sides by the potentials at their atoms. The insulator's edges are medians over 6 cells of the glass alone, which PET-MAD quenched and r²SCAN relaxed. They are from PBE0 with 1/ε∞ of exact exchange, in one snapshot of PET-MAD's zero-point and 300 K vibrations. The channel's edges are HSE06's at r²SCAN's lattice, with the valence edge raised as spin–orbit coupling raises r²SCAN's. The code is our DFT code, but for the channel's lattice and spin–orbit shift and the glass's ε∞, which are VASP's.", "check_against_measurements": {"summary": "This method failed its check, against internal photoemission from one group on 12 channels and photoemission from seven groups on silicon. Between channels, a change in the insulator's conduction edge over the channel's valence edge was 0.68 eV off (root mean square), where 0.5 was allowed and predicting no change gives 0.70. A change of insulator was 0.69 eV off for electrons, against 0.64, and 0.87 for holes, against 0.92. Without silica, both were about twice as far off as predicting no change. Against internal photoemission, the conduction edges of insulators other than silica lay 0.5 eV too low on silicon, on average, and 0.5 eV too high on germanium. Barriers for holes were 0.7 eV too high on average, and Al₂O₃'s and HfO₂'s on silicon 0.9 to 2.3 eV too high. Nine of the alloy channels weren't compared, SiGe among them. The channel's gap, which the barrier for electrons subtracts, is unchecked, as are the density, the permittivity and the bonds.", "properties": {}}, "caveats": ["The potential feels no long-range field, and it sets where the ions near the interface end up, and so the interface's dipole. Melting eight pairs again in r²SCAN moved their mean barriers by up to 0.7 eV, and the standard errors leave that out.", "A stack has a gap if r²SCAN gives it over 0.3 eV at its one k-point. The others are averaged in, and the mean is unsound if they are the majority.", "By our own rule, a cell is partly crystallised if its cations' strongest Bragg peak is over half a perfect crystal's. Glassy ones have 0.15 to 0.4 of it, and some lie between.", "The hybrid's gaps of these glasses can miss those of real films by about 2 eV either way. Silica's is 9.9 eV against a measured 8.9 (Afanas'ev and Stesmans, 2000)."], "this_stack": {"electron_barrier_ev": 2.438, "hole_barrier_ev": 2.496, "r2scan_gap_at_one_k_point_ev": 0.545}, "mean_of_all_stacks": {"electron_barrier_ev": 1.91, "hole_barrier_ev": 3.024, "percent_with_a_gap": 100.0}, "partly_crystallised": false, "strongest_bragg_peak_of_the_cations": 0.23, "mean_atom_of_the_channel_faces": {"bonds_to_insulator_anions": 2.0, "bonds_to_insulator_cations": 0.0, "bonds_along_the_face": 0.0, "share_with_under_four_bonds": 0.062}, "largest_force_left_ev_angstrom": 0.056, "quench_ps": 14.1, "structure_from_learned_potential": {"lattice_angstrom": [[11.361, 0.0, 0.0], [0.0, 11.361, 0.0], [0.0, 0.0, 31.608]], "sites_fractional": [["Ge", 0.0193, 0.0382, 0.4435], ["Ge", 0.2419, 0.2305, 0.4502], ["Ge", 0.9805, 0.4708, 0.4439], ["Ge", 0.2689, 0.775, 0.4456], ["Ge", 0.4871, 0.9849, 0.4688], ["Ge", 0.7618, 0.2712, 0.4509], ["Ge", 0.5113, 0.5311, 0.4519], ["Ge", 0.7167, 0.744, 0.4489], ["Ge", 0.1301, 0.368, 0.4031], ["Ge", 0.3872, 0.1137, 0.4087], ["Ge", 0.1235, 0.8826, 0.4035], ["Ge", 0.3763, 0.6313, 0.4027], ["Ge", 0.6182, 0.3815, 0.4072], ["Ge", 0.8678, 0.1345, 0.4019], ["Ge", 0.607, 0.888, 0.406], ["Ge", 0.8691, 0.6302, 0.4082], ["Ge", 0.0007, 0.2515, 0.3579], ["Ge", 0.2538, 0.0042, 0.3601], ["Ge", 0.9978, 0.7499, 0.3616], ["Ge", 0.2506, 0.5009, 0.3604], ["Ge", 0.4979, 0.2497, 0.3623], ["Ge", 0.7463, 0.9973, 0.3609], ["Ge", 0.5021, 0.7535, 0.3587], ["Ge", 0.7493, 0.502, 0.3611], ["Ge", 0.125, 0.125, 0.3145], ["Ge", 0.375, 0.375, 0.3145], ["Ge", 0.125, 0.625, 0.3145], ["Ge", 0.375, 0.875, 0.3145], ["Ge", 0.625, 0.125, 0.3145], ["Ge", 0.875, 0.375, 0.3145], ["Ge", 0.625, 0.625, 0.3145], ["Ge", 0.875, 0.875, 0.3145], ["Ge", 0.0, 0.0, 0.2696], ["Ge", 0.25, 0.25, 0.2696], ["Ge", 0.0, 0.5, 0.2696], ["Ge", 0.25, 0.75, 0.2696], ["Ge", 0.5, 0.0, 0.2696], ["Ge", 0.75, 0.25, 0.2696], ["Ge", 0.5, 0.5, 0.2696], ["Ge", 0.75, 0.75, 0.2696], ["Ge", 0.125, 0.375, 0.2246], ["Ge", 0.375, 0.125, 0.2246], ["Ge", 0.125, 0.875, 0.2246], ["Ge", 0.375, 0.625, 0.2246], ["Ge", 0.625, 0.375, 0.2246], ["Ge", 0.875, 0.125, 0.2246], ["Ge", 0.625, 0.875, 0.2246], ["Ge", 0.875, 0.625, 0.2246], ["Ge", 0.0, 0.25, 0.1797], ["Ge", 0.25, 0.0, 0.1797], ["Ge", 0.0, 0.75, 0.1797], ["Ge", 0.25, 0.5, 0.1797], ["Ge", 0.5, 0.25, 0.1797], ["Ge", 0.75, 0.0, 0.1797], ["Ge", 0.5, 0.75, 0.1797], ["Ge", 0.75, 0.5, 0.1797], ["Ge", 0.125, 0.125, 0.1348], ["Ge", 0.375, 0.375, 0.1348], ["Ge", 0.125, 0.625, 0.1348], ["Ge", 0.375, 0.875, 0.1348], ["Ge", 0.625, 0.125, 0.1348], ["Ge", 0.875, 0.375, 0.1348], ["Ge", 0.625, 0.625, 0.1348], ["Ge", 0.875, 0.875, 0.1348], ["Ge", 0.9996, 0.0009, 0.0881], ["Ge", 0.2531, 0.2512, 0.0903], ["Ge", 0.9961, 0.5063, 0.089], ["Ge", 0.2516, 0.7529, 0.089], ["Ge", 0.5051, 0.9955, 0.0861], ["Ge", 0.7565, 0.2472, 0.0908], ["Ge", 0.5021, 0.4999, 0.0889], ["Ge", 0.7542, 0.7492, 0.0868], ["Ge", 0.1331, 0.3867, 0.05], ["Ge", 0.3846, 0.1375, 0.0447], ["Ge", 0.1274, 0.8785, 0.0434], ["Ge", 0.3854, 0.6357, 0.045], ["Ge", 0.6398, 0.3776, 0.0475], ["Ge", 0.8801, 0.1304, 0.0432], ["Ge", 0.6403, 0.8728, 0.0378], ["Ge", 0.8798, 0.6294, 0.0388], ["Ge", 0.0086, 0.2707, 0.0059], ["Ge", 0.2674, 0.0013, 0.0024], ["Ge", 0.0293, 0.7377, 0.9948], ["Ge", 0.2609, 0.5055, 0.0046], ["Ge", 0.542, 0.2352, 0.0033], ["Ge", 0.7498, 0.0235, 0.9929], ["Ge", 0.5265, 0.7263, 0.9943], ["Ge", 0.739, 0.509, 0.9957], ["Zr", 0.1751, 0.8269, 0.5982], ["Ta", 0.2317, 0.8225, 0.7814], ["O", 0.4188, 0.9306, 0.6709], ["O", 0.5479, 0.3032, 0.9524], ["O", 0.8718, 0.2357, 0.8985], ["O", 0.5866, 0.8936, 0.6005], ["O", 0.6208, 0.6321, 0.4686], ["O", 0.3305, 0.2548, 0.9163], ["O", 0.3728, 0.8737, 0.4662], ["O", 0.9333, 0.7983, 0.709], ["O", 0.675, 0.0504, 0.7506], ["O", 0.3687, 0.9204, 0.7952], ["O", 0.7673, 0.4891, 0.8665], ["O", 0.4906, 0.1218, 0.8209], ["O", 0.0254, 0.4515, 0.6091], ["O", 0.095, 0.7097, 0.7641], ["O", 0.481, 0.3979, 0.6424], ["O", 0.0618, 0.5102, 0.4891], ["Zr", 0.91, 0.402, 0.909], ["O", 0.6981, 0.4137, 0.5959], ["Zr", 0.1341, 0.8962, 0.8803], ["O", 0.4852, 0.748, 0.94], ["Ta", 0.5454, 0.9847, 0.7153], ["O", 0.2353, 0.8889, 0.7277], ["Ta", 0.9244, 0.7528, 0.7737], ["O", 0.1384, 0.6296, 0.982], ["O", 0.9116, 0.5924, 0.549], ["O", 0.8848, 0.6806, 0.8296], ["O", 0.0897, 0.7258, 0.8676], ["O", 0.9238, 0.9126, 0.777], ["Ta", 0.3573, 0.3465, 0.6753], ["O", 0.235, 0.2075, 0.7458], ["Ta", 0.5692, 0.4439, 0.7581], ["O", 0.9377, 0.0071, 0.4902], ["O", 0.621, 0.2798, 0.7698], ["Zr", 0.1804, 0.5464, 0.6246], ["Ta", 0.8994, 0.874, 0.5211], ["O", 0.2369, 0.4616, 0.6821], ["O", 0.7083, 0.2221, 0.5001], ["Zr", 0.6203, 0.5161, 0.6424], ["O", 0.2789, 0.5036, 0.947], ["O", 0.8138, 0.5687, 0.6362], ["O", 0.0013, 0.7971, 0.9437], ["Zr", 0.4428, 0.8096, 0.6227], ["O", 0.6292, 0.4815, 0.7043], ["O", 0.2882, 0.4384, 0.59], ["O", 0.0818, 0.071, 0.7107], ["Ta", 0.4089, 0.3834, 0.937], ["O", 0.4308, 0.347, 0.7282], ["O", 0.8746, 0.3718, 0.4644], ["Zr", 0.873, 0.0672, 0.887], ["O", 0.7586, 0.717, 0.9069], ["O", 0.8599, 0.0143, 0.6595], ["O", 0.2058, 0.7025, 0.4885], ["O", 0.5297, 0.2932, 0.5543], ["Zr", 0.6445, 0.5819, 0.9015], ["O", 0.8919, 0.1474, 0.7464], ["Ta", 0.6967, 0.2637, 0.5597], ["O", 0.055, 0.2441, 0.8041], ["O", 0.0541, 0.8349, 0.5443], ["Zr", 0.4033, 0.5584, 0.8313], ["O", 0.0973, 0.3346, 0.9001], ["Zr", 0.167, 0.1839, 0.9188], ["O", 0.549, 0.8304, 0.7361], ["Ta", 0.467, 0.9702, 0.8394], ["O", 0.7635, 0.7331, 0.7597], ["O", 0.1246, 0.1349, 0.4652], ["O", 0.618, 0.6028, 0.9756], ["Zr", 0.2652, 0.0297, 0.6883], ["O", 0.5905, 0.8741, 0.8217], ["O", 0.2763, 0.2523, 0.8308], ["Zr", 0.3816, 0.3773, 0.541], ["O", 0.1085, 0.1802, 0.9771], ["O", 0.0417, 0.5998, 0.6759], ["O", 0.5574, 0.6453, 0.8467], ["O", 0.1878, 0.9617, 0.6386], ["Ta", 0.8485, 0.4824, 0.81], ["O", 0.2512, 0.013, 0.9452], ["Ta", 0.9157, 0.7291, 0.8892], ["O", 0.3077, 0.1984, 0.6604], ["O", 0.4273, 0.0904, 0.7322], ["O", 0.7112, 0.1289, 0.5901], ["O", 0.6212, 0.1081, 0.9877], ["O", 0.3152, 0.6973, 0.808], ["O", 0.1906, 0.4654, 0.781], ["O", 0.9816, 0.4478, 0.8447], ["O", 0.3895, 0.9007, 0.9902], ["Ta", 0.0687, 0.2181, 0.7475], ["O", 0.1383, 0.9107, 0.8176], ["Ta", 0.3843, 0.8857, 0.9289], ["O", 0.7711, 0.8048, 0.6446], ["O", 0.2912, 0.2835, 0.4992], ["Ta", 0.7515, 0.173, 0.7813], ["O", 0.8288, 0.9267, 0.5706], ["O", 0.756, 0.4693, 0.9419], ["O", 0.486, 0.5925, 0.7674], ["Ta", 0.0658, 0.6578, 0.5179], ["O", 0.7532, 0.8241, 0.4948], ["O", 0.338, 0.8503, 0.5763], ["Zr", 0.0928, 0.5258, 0.7331], ["O", 0.9301, 0.5533, 0.7616], ["O", 0.1458, 0.6409, 0.5702], ["O", 0.3126, 0.9463, 0.8731], ["Ta", 0.8791, 0.473, 0.5866], ["Ta", 0.907, 0.7083, 0.6579], ["O", 0.4821, 0.4868, 0.8969], ["O", 0.2635, 0.7049, 0.6358], ["Zr", 0.3886, 0.2313, 0.7839], ["Zr", 0.1635, 0.6167, 0.9131], ["O", 0.0371, 0.3577, 0.7204], ["O", 0.8287, 0.3294, 0.7931], ["O", 0.2489, 0.5193, 0.8659], ["O", 0.8051, 0.012, 0.9413], ["O", 0.061, 0.0666, 0.8889], ["O", 0.4436, 0.4919, 0.4996], ["O", 0.0023, 0.7762, 0.6211], ["O", 0.2528, 0.7762, 0.9185], ["O", 0.3838, 0.3896, 0.9981], ["O", 0.9586, 0.7436, 0.4825], ["O", 0.9328, 0.8898, 0.8736], ["Zr", 0.9277, 0.9881, 0.7139], ["Zr", 0.6055, 0.7274, 0.7849], ["O", 0.511, 0.9586, 0.9009], ["O", 0.6328, 0.0234, 0.6677], ["O", 0.9411, 0.3715, 0.9724], ["O", 0.5307, 0.6532, 0.6281], ["O", 0.7754, 0.1013, 0.833], ["O", 0.8573, 0.3298, 0.5558], ["Zr", 0.1527, 0.3775, 0.8349], ["Ta", 0.729, 0.9579, 0.6211], ["O", 0.6902, 0.5245, 0.788], ["O", 0.4515, 0.3996, 0.8059], ["O", 0.9828, 0.5802, 0.9143]]}, "structure_after_r2scan": {"lattice_angstrom": [[11.361, 0.0, 0.0], [0.0, 11.361, 0.0], [0.0, 0.0, 31.608]], "sites_fractional": [["Ge", 0.0219, 0.0348, 0.4456], ["Ge", 0.2414, 0.2297, 0.4539], ["Ge", 0.9772, 0.4662, 0.4451], ["Ge", 0.266, 0.7703, 0.4472], ["Ge", 0.4817, 0.9773, 0.4719], ["Ge", 0.7618, 0.2673, 0.4506], ["Ge", 0.5081, 0.5253, 0.4564], ["Ge", 0.7121, 0.7389, 0.4494], ["Ge", 0.1298, 0.3662, 0.4034], ["Ge", 0.3877, 0.1127, 0.4087], ["Ge", 0.1233, 0.8796, 0.4048], ["Ge", 0.3752, 0.6265, 0.4053], ["Ge", 0.616, 0.3789, 0.4089], ["Ge", 0.8695, 0.1297, 0.4034], ["Ge", 0.6038, 0.8886, 0.4057], ["Ge", 0.8675, 0.6272, 0.4075], ["Ge", 0.9998, 0.2487, 0.359], ["Ge", 0.2529, 0.0034, 0.3612], ["Ge", 0.9969, 0.7492, 0.3616], ["Ge", 0.2508, 0.4994, 0.3606], ["Ge", 0.4971, 0.249, 0.3622], ["Ge", 0.7458, 0.996, 0.3608], ["Ge", 0.5002, 0.7505, 0.36], ["Ge", 0.7463, 0.4997, 0.3617], ["Ge", 0.125, 0.125, 0.3145], ["Ge", 0.375, 0.375, 0.3145], ["Ge", 0.125, 0.625, 0.3145], ["Ge", 0.375, 0.875, 0.3145], ["Ge", 0.625, 0.125, 0.3145], ["Ge", 0.875, 0.375, 0.3145], ["Ge", 0.625, 0.625, 0.3145], ["Ge", 0.875, 0.875, 0.3145], ["Ge", 0.0, 0.0, 0.2696], ["Ge", 0.25, 0.25, 0.2696], ["Ge", 0.0, 0.5, 0.2696], ["Ge", 0.25, 0.75, 0.2696], ["Ge", 0.5, 0.0, 0.2696], ["Ge", 0.75, 0.25, 0.2696], ["Ge", 0.5, 0.5, 0.2696], ["Ge", 0.75, 0.75, 0.2696], ["Ge", 0.125, 0.375, 0.2246], ["Ge", 0.375, 0.125, 0.2246], ["Ge", 0.125, 0.875, 0.2246], ["Ge", 0.375, 0.625, 0.2246], ["Ge", 0.625, 0.375, 0.2246], ["Ge", 0.875, 0.125, 0.2246], ["Ge", 0.625, 0.875, 0.2246], ["Ge", 0.875, 0.625, 0.2246], ["Ge", 0.0, 0.25, 0.1797], ["Ge", 0.25, 0.0, 0.1797], ["Ge", 0.0, 0.75, 0.1797], ["Ge", 0.25, 0.5, 0.1797], ["Ge", 0.5, 0.25, 0.1797], ["Ge", 0.75, 0.0, 0.1797], ["Ge", 0.5, 0.75, 0.1797], ["Ge", 0.75, 0.5, 0.1797], ["Ge", 0.125, 0.125, 0.1348], ["Ge", 0.375, 0.375, 0.1348], ["Ge", 0.125, 0.625, 0.1348], ["Ge", 0.375, 0.875, 0.1348], ["Ge", 0.625, 0.125, 0.1348], ["Ge", 0.875, 0.375, 0.1348], ["Ge", 0.625, 0.625, 0.1348], ["Ge", 0.875, 0.875, 0.1348], ["Ge", 0.9991, 0.999, 0.0888], ["Ge", 0.2515, 0.2509, 0.0909], ["Ge", 0.995, 0.5051, 0.0895], ["Ge", 0.2497, 0.7525, 0.0892], ["Ge", 0.5034, 0.9939, 0.0866], ["Ge", 0.755, 0.2469, 0.0911], ["Ge", 0.5001, 0.5, 0.0897], ["Ge", 0.7526, 0.7477, 0.0871], ["Ge", 0.1269, 0.3811, 0.0499], ["Ge", 0.3783, 0.1328, 0.0452], ["Ge", 0.1208, 0.8727, 0.0429], ["Ge", 0.3778, 0.6293, 0.045], ["Ge", 0.6328, 0.3739, 0.048], ["Ge", 0.8751, 0.1246, 0.044], ["Ge", 0.6318, 0.8659, 0.038], ["Ge", 0.8733, 0.6225, 0.0386], ["Ge", 0.0018, 0.2627, 0.0069], ["Ge", 0.2646, 0.9922, 0.0046], ["Ge", 0.023, 0.7279, 0.995], ["Ge", 0.2556, 0.4963, 0.0053], ["Ge", 0.5336, 0.2311, 0.0051], ["Ge", 0.7414, 0.0163, 0.9955], ["Ge", 0.5188, 0.7173, 0.9952], ["Ge", 0.7301, 0.5016, 0.996], ["Zr", 0.1653, 0.8187, 0.6011], ["Ta", 0.2162, 0.8047, 0.7811], ["O", 0.4038, 0.9154, 0.6711], ["O", 0.5359, 0.2917, 0.9532], ["O", 0.859, 0.2179, 0.8994], ["O", 0.5771, 0.872, 0.6013], ["O", 0.6169, 0.6301, 0.4708], ["O", 0.3171, 0.2389, 0.9176], ["O", 0.3667, 0.8706, 0.4693], ["O", 0.9153, 0.7762, 0.7093], ["O", 0.6655, 0.0263, 0.749], ["O", 0.3501, 0.9062, 0.7956], ["O", 0.7532, 0.4683, 0.8663], ["O", 0.4757, 0.1074, 0.8196], ["O", 0.0189, 0.4319, 0.6111], ["O", 0.0818, 0.6892, 0.7645], ["O", 0.4909, 0.3691, 0.6403], ["O", 0.064, 0.5004, 0.4893], ["Zr", 0.8968, 0.3848, 0.9089], ["O", 0.6949, 0.3981, 0.5927], ["Zr", 0.1193, 0.8807, 0.88], ["O", 0.4702, 0.7371, 0.9419], ["Ta", 0.5312, 0.9664, 0.7132], ["O", 0.221, 0.8725, 0.7278], ["Ta", 0.9093, 0.7285, 0.7734], ["O", 0.13, 0.6176, 0.9827], ["O", 0.9114, 0.5722, 0.5497], ["O", 0.8736, 0.6595, 0.8301], ["O", 0.077, 0.7098, 0.8679], ["O", 0.9072, 0.8881, 0.7782], ["Ta", 0.3445, 0.339, 0.6659], ["O", 0.2177, 0.1717, 0.7456], ["Ta", 0.5499, 0.4235, 0.7541], ["O", 0.9431, 0.9984, 0.4925], ["O", 0.604, 0.2593, 0.7668], ["Zr", 0.1625, 0.5387, 0.6302], ["Ta", 0.8977, 0.8633, 0.5211], ["O", 0.226, 0.4529, 0.6851], ["O", 0.7041, 0.2134, 0.4989], ["Zr", 0.614, 0.4972, 0.6407], ["O", 0.2672, 0.4894, 0.9478], ["O", 0.808, 0.5468, 0.6358], ["O", 0.9914, 0.781, 0.9434], ["Zr", 0.4319, 0.79, 0.624], ["O", 0.6205, 0.4705, 0.7028], ["O", 0.2886, 0.4118, 0.6045], ["O", 0.0597, 0.0469, 0.7117], ["Ta", 0.3961, 0.3688, 0.9369], ["O", 0.4143, 0.3355, 0.7223], ["O", 0.87, 0.3708, 0.4663], ["Zr", 0.856, 0.0499, 0.8876], ["O", 0.7455, 0.698, 0.9064], ["O", 0.8437, 0.9921, 0.6601], ["O", 0.2023, 0.6967, 0.4898], ["O", 0.5237, 0.2782, 0.5538], ["Zr", 0.6325, 0.5628, 0.8998], ["O", 0.8768, 0.1274, 0.7482], ["Ta", 0.6937, 0.246, 0.5588], ["O", 0.0422, 0.2216, 0.8051], ["O", 0.05, 0.8189, 0.5465], ["Zr", 0.387, 0.5377, 0.8294], ["O", 0.0845, 0.3167, 0.9007], ["Zr", 0.1545, 0.1667, 0.9203], ["O", 0.5364, 0.8124, 0.7342], ["Ta", 0.4503, 0.9566, 0.839], ["O", 0.7471, 0.7079, 0.7613], ["O", 0.1278, 0.13, 0.4678], ["O", 0.6089, 0.5941, 0.9765], ["Zr", 0.2499, 0.0193, 0.6911], ["O", 0.5701, 0.8558, 0.8211], ["O", 0.2625, 0.2351, 0.8289], ["Zr", 0.381, 0.369, 0.5468], ["O", 0.1021, 0.1699, 0.979], ["O", 0.0308, 0.5813, 0.6779], ["O", 0.5425, 0.6246, 0.8454], ["O", 0.1751, 0.9543, 0.6397], ["Ta", 0.831, 0.4597, 0.8089], ["O", 0.2438, 0.0025, 0.9476], ["Ta", 0.9026, 0.711, 0.8887], ["O", 0.2947, 0.1877, 0.6607], ["O", 0.4167, 0.0742, 0.7318], ["O", 0.7026, 0.1093, 0.5891], ["O", 0.6143, 0.1033, 0.992], ["O", 0.3032, 0.6817, 0.8078], ["O", 0.1827, 0.45, 0.7832], ["O", 0.9649, 0.4245, 0.8443], ["O", 0.384, 0.8923, 0.9912], ["Ta", 0.0508, 0.1941, 0.7486], ["O", 0.1226, 0.8928, 0.8172], ["Ta", 0.37, 0.874, 0.9296], ["O", 0.7621, 0.7847, 0.6428], ["O", 0.2889, 0.2818, 0.5037], ["Ta", 0.7319, 0.1524, 0.7812], ["O", 0.8237, 0.9083, 0.5709], ["O", 0.7454, 0.4565, 0.9428], ["O", 0.4706, 0.5737, 0.766], ["Ta", 0.066, 0.6454, 0.5199], ["O", 0.7498, 0.8251, 0.4934], ["O", 0.3277, 0.834, 0.5783], ["Zr", 0.0855, 0.504, 0.7344], ["O", 0.9176, 0.5309, 0.7621], ["O", 0.1474, 0.6178, 0.571], ["O", 0.2959, 0.9348, 0.8738], ["Ta", 0.8757, 0.4522, 0.5861], ["Ta", 0.8932, 0.6892, 0.6573], ["O", 0.4698, 0.4695, 0.8968], ["O", 0.2493, 0.6965, 0.6395], ["Zr", 0.3731, 0.214, 0.7808], ["Zr", 0.1517, 0.6021, 0.9136], ["O", 0.0273, 0.3365, 0.7224], ["O", 0.813, 0.3055, 0.7934], ["O", 0.2358, 0.501, 0.8666], ["O", 0.7932, 0.9997, 0.9435], ["O", 0.0453, 0.0478, 0.8919], ["O", 0.4447, 0.485, 0.5055], ["O", 0.9978, 0.7495, 0.6216], ["O", 0.2396, 0.7634, 0.919], ["O", 0.3762, 0.3809, 0.9987], ["O", 0.9512, 0.7287, 0.4856], ["O", 0.9162, 0.8724, 0.8741], ["Zr", 0.9048, 0.9669, 0.7158], ["Zr", 0.5866, 0.7096, 0.7839], ["O", 0.4957, 0.9449, 0.9002], ["O", 0.6198, 0.0053, 0.6661], ["O", 0.9315, 0.3591, 0.9726], ["O", 0.5146, 0.6297, 0.6277], ["O", 0.7549, 0.084, 0.8338], ["O", 0.8561, 0.3047, 0.5571], ["Zr", 0.1383, 0.3577, 0.8359], ["Ta", 0.7183, 0.9423, 0.6196], ["O", 0.673, 0.4944, 0.7874], ["O", 0.435, 0.3803, 0.8031], ["O", 0.9717, 0.5632, 0.9144]]}, "definitions": "The barrier for holes is the channel's valence edge less the insulator's, and that for electrons is the insulator's conduction edge less the channel's. By our own rule, the glass's valence edge passes over one filled level for every 20 anions, which in oxides usually puts it 0.2 to 0.7 eV under the highest, and with nitrogen can put it further. Its conduction edge passes over up to as many empty levels that are spread over fewer than ten atoms.", "run_times": ["r²SCAN and HSE06 on the channel's crystal in our DFT code (8 atoms): 44 s on 16 vCPUs (Intel Xeon).", "melt, quench and vibrations of the glass with PET-MAD, 6 runs (104 atoms): 978 to 2,252 s each on 4 vCPUs (AMD EPYC, Intel Xeon).", "r²SCAN relaxation of the glass in our DFT code, 6 runs (104 atoms): 138 to 628 s each on 16 vCPUs (AMD EPYC, Intel Xeon).", "levels of the glass in our DFT code, once with HSE06 and twice with dielectric-dependent PBE0, 6 runs (104 atoms): 210 to 450 s each on 16 vCPUs (AMD EPYC).", "melt and quench of the insulator on the channel with PET-MAD, 10 runs (221 atoms): 665 to 1,558 s each on 16 vCPUs (AMD EPYC, Intel Xeon).", "r²SCAN relaxation of the stack in our DFT code, 10 runs (221 atoms): 251 to 601 s each on 16 vCPUs (AMD EPYC, Intel Xeon)."]}